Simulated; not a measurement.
{"formula": "C34H26F2N10O4Pd", "space_group": "P-1", "property": "refractive index and optical absorption", "method": {"name": "r²SCAN+rVV10 by independent particles, moved to HSE06's gap, without excitons, local fields, phonons or spin–orbit coupling", "program": "dft", "known_error": "In our tests on three crystals of molecules or rare-gas atoms the refractive index was 6 to 9% too high, partly because their relaxed cells are denser than the measured ones."}, "notes": ["The onsets rest on HSE06's gap, which is too narrow in such crystals, and leave out excitons, which lower a real edge and so take back much of that error, or reverse it. In our two tests, that gap lay 0.3 and 0.4 eV above the measured edge of absorption."], "caution": "The crystal's structure or ground state is in some doubt; see the notes after the results.", "structure": {"cell": {"a": 8.669, "b": 9.611, "c": 10.413, "alpha": 108.02, "beta": 92.27, "gamma": 109.44}, "sites": [["Pd", "1a", 0, 0, 0], ["C", "2i", 0.0894, 0.062, 0.2956], ["C", "2i", 0.1153, 0.5662, 0.6784], ["C", "2i", 0.1581, 0.8607, 0.1533], ["C", "2i", 0.1384, 0.4495, 0.5734], ["C", "2i", 0.1612, 0.0499, 0.4108], ["C", "2i", 0.2322, 0.8423, 0.264], ["C", "2i", 0.2214, 0.7237, 0.7207], ["C", "2i", 0.2348, 0.9389, 0.3952], ["C", "2i", 0.2735, 0.4891, 0.5068], ["C", "2i", 0.2894, 0.3227, 0.1156], ["C", "2i", 0.3496, 0.2147, 0.0282], ["C", "2i", 0.357, 0.7609, 0.6516], ["C", "2i", 0.3825, 0.645, 0.5463], ["C", "2i", 0.3933, 0.4744, 0.1854], ["C", "2i", 0.3775, 0.5839, 0.9154], ["C", "2i", 0.4403, 0.4785, 0.8307], ["C", "2i", 0.4814, 0.7362, 0.9853], ["O", "2i", 0.1851, 0.2797, 0.7694], ["O", "2i", 0.396, 0.225, 0.6951], ["N", "2i", 0.0891, 0.9697, 0.169], ["N", "2i", 0.1784, 0.8293, 0.8238], ["N", "2i", 0.2372, 0.0656, 0.9606], ["N", "2i", 0.2903, 0.9667, 0.8737], ["N", "2i", 0.3342, 0.3188, 0.7613], ["H", "2i", 0.0302, 0.1463, 0.3013], ["H", "2i", 0.05, 0.3305, 0.5462], ["H", "2i", 0.1527, 0.7892, 0.0485], ["H", "2i", 0.1597, 0.1262, 0.5116], ["H", "2i", 0.1592, 0.2854, 0.1262], ["H", "2i", 0.2892, 0.755, 0.2468], ["H", "2i", 0.2932, 0.9287, 0.4841], ["H", "2i", 0.2478, 0.5432, 0.9257], ["H", "2i", 0.2932, 0.3996, 0.4231], ["H", "2i", 0.3473, 0.5568, 0.2524], ["H", "2i", 0.4401, 0.8823, 0.6821], ["H", "2i", 0.436, 0.82, 0.0513], ["H", "2i", 0.4864, 0.6765, 0.4929], ["F", "2i", 0.0147, 0.4733, 0.2558]], "relaxed_in": "r²SCAN+rVV10", "starting_structure": "a measured one from the Crystallography Open Database"}, "values": {"refractive_index_at_long_wavelengths": 2.07, "electronic_permittivity": 4.28, "refractive_index_at_589_nm": 2.77, "refractive_index_at_589_nm_by_polarisation": {"at 30° from c": 1.71, "at 22° from a": 2.01, "at 43° from b": 4.0}, "birefringence_at_long_wavelengths": 0.876, "birefringence_at_589_nm": 2.289, "abbe_number": null, "onset_of_direct_absorption_at_1_per_μm_eV": 2.16, "onset_above_band_gap_eV": 0.04, "onset_of_direct_absorption_at_10_per_μm_eV": 2.29, "direct_absorption_at_589_nm_per_μm": 0, "efficiency_of_an_ideal_solar_cell_0.5_μm_thick_by_direct_absorption_percent": 18.9}, "ground_state": {"method": "r²SCAN+rVV10", "program": "dft", "energy_above_hull_meV_per_atom": 377, "magnetic_order": "none"}, "notes_on_the_results": {"notes": ["Every transition is moved up by 0.62 eV, which makes the least direct gap 2.12 eV, as in HSE06. That is also its band gap.", "The transition across r²SCAN+rVV10's least direct gap, at Γ, is forbidden or nearly so: its Kane energy 2|p|²/m is under 0.01 eV. The first transition at that point whose mean Kane energy is 1 eV or more lies 0.25 eV higher.", "Some polarisation reaches 1 per μm at 2.13 eV, and at 3.34 eV all of them do, a spread of 1.21 eV. The first polarisation lies at 42° from b and the last at 35° from b, 72° apart.", "Up to 9 eV, the mean ε₂, smoothed by 0.1 eV, has peaks of 11 at 2.5 eV, 1.2 at 3.3 eV, 2.5 at 5.1 eV and 4.6 at 6.1 eV.", "The mean index doesn't rise from 656 nm to 486, where it is 2.45 and 1.51, so it has no Abbe number.", "Sunlight (AM1.5G) offers 12.1 mA/cm² above the band gap of 2.12 eV, of which a film 500 nm thick on a mirror, with no reflection at its front, absorbs 11.3. With only the radiative loss of a perfect absorber with that gap, a film's efficiency would be 18.9%.", "The remaining notes are on the crystal's structure and ground state.", "The crystal's relaxation moved far from the starting structure.", "Its volume ends 7% smaller than in the measured structure from which it began. The calculation leaves out thermal and zero-point expansion.", "In our tests on crystals of molecules, so narrow a gap in r²SCAN+rVV10 was typically 25 to 40% narrower than HSE06's."]}, "run_times": {"this_property": ["HSE06 single point with band energies (77 atoms, 12 k-points, bands at 6 k-points): 78 s on 32 vCPUs (Intel Xeon).", "r²SCAN+rVV10 single point with independent-particle optics (77 atoms, 36 k-points, 325 bands, k·p interpolation between the k-points): 1.7 min on 16 vCPUs (Intel Xeon).", "r²SCAN+rVV10 single point with independent-particle optics (77 atoms, 36 k-points, 1 k-point for the optics, 97 empty bands): 83 s on 16 vCPUs (Intel Xeon).", "Together these used 91 vCPU-minutes."]}}